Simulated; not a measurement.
{"formula": "Ba2MgPtO6", "space_group": "Fm-3m", "property": "band gap", "method": {"name": "HSE06, without phonons or spin–orbit coupling", "program": "The DFT code, with its own PAW data", "known_error": "In our one test on a magnet of a 4d or 5d metal HSE06's gap was about 2 eV wider than the measured one, and in 44 magnetic insulators of 3d metals it missed by 0.7 eV on average."}, "notes": ["HSE06 with spin–orbit coupling isn't set up here for magnets.", "Spin–orbit coupling, which is left out, may change this gap.", "The remaining notes are on the crystal's structure and ground state.", "Without a U, r²SCAN can turn an insulating oxide or halide with moments into a metal.", "The magnetic orders were compared without spin–orbit coupling, which is strong on Pt, and can change which is lowest.", "r²SCAN can give a metal moments that are too large, or that the real one lacks, and can choose the wrong order."], "caution": "Some of these results are doubtful; see the notes after them.", "structure": {"cell": {"a": 8.09}, "sites": [["Ba", "8c", 0.25, 0.25, 0.25], ["Mg", "4a", 0, 0, 0], ["Pt", "4b", 0.5, 0.5, 0.5], ["O", "24e", 0.2579, 0, 0]], "relaxed_in": "r²SCAN", "starting_structure": "a calculated one from the Alexandria database"}, "values": {"band_gap_eV": 0.68, "gap_type": null, "least_direct_gap_eV": null, "band_gap_with_spin_orbit_eV": null, "sizes_of_the_largest_moments_within_atomic_spheres_μB": {"Pt": 0.71, "O": 0.19}}, "ground_state": {"method": "r²SCAN", "program": "dft", "energy_above_hull_meV_per_atom": 0, "band_gap_eV": 0.0, "band_gap_with_spin_orbit_eV": 0.0, "magnetic_order": "ferromagnetic"}, "notes_on_the_results": {"notes": ["By itself the majority spin has a gap of 3.57 eV, and the minority spin one of 0.68.", "The band edges were sought over the whole zone, but the least direct gap wasn't.", "HSE06's state is the lowest that the DFT code found in a search among other orbitals, spin states and valences, in the ground state's cell and magnetic order.", "It lies 11 meV per atom below the state that HSE06 reaches without a search, which has no gap.", "Its electrons have less symmetry than the structure, which wasn't relaxed in that state.", "A distortion would probably widen the gap.", "The search can miss a lower state, and doesn't try orders of the charges or orbitals that need a larger cell.", "The gap is from a k-mesh of 125 points, and changes by under 1% on one of 343.", "HSE06 can hold up moments and open a false gap in a compound of a 4d or 5d metal that is really a metal, as many ruthenates and molybdates are.", "The structure was relaxed as a metal's, since r²SCAN leaves it no gap.", "The remaining notes are on the crystal's structure and ground state.", "By the formula's charges, its Pt has four 5d electrons, and in an octahedron spin–orbit coupling usually leaves such an ion with no moment (J = 0). So the real crystal may well have no moments on Pt, and no order of them. In our tests K₂OsBr₆ and Ba₂YIrO₆ kept their moments even with the coupling, though both are really non-magnetic (Warzanowski et al., doi:10.1103/PhysRevB.108.125120, 2023; and Hammerath et al., arXiv:1707.06027, 2017)."]}, "run_times": {"this_property": ["HSE06 single point (10 atoms, 5×5×5 k-mesh, spin-polarised): 81 s on 16 vCPUs (Intel Xeon).", "HSE06 search for a lower state of the electrons (10 atoms, 5×5×5 k-mesh, spin-polarised): 12 min on 16 vCPUs (Intel Xeon).", "HSE06 single point with a search for the band edges (10 atoms, 5×5×5 k-mesh, spin-polarised): 47 s on 16 vCPUs (Intel Xeon).", "HSE06 single point with a search for the band edges, on a denser k-mesh (10 atoms, 7×7×7 k-mesh, spin-polarised): 2.0 min on 16 vCPUs (Intel Xeon).", "Together these used 4.3 vCPU-hours."]}}